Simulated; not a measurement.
{"formula": "NiPd14Au", "space_group": "Amm2", "property": "orbital make-up of the electronic states", "method": {"name": "r²SCAN, with Löwdin's projections of the states", "program": "our DFT code", "known_error": "In our tests on 61 crystals, our DFT code and VASP agreed within 0.05 eV on a centre and 1 point on a share nine times in ten, but another choice of orbitals often changes a share by 10 to 60% of itself, and typically moves a centre by 0.1 eV, or by 0.3 for an early metal's d and 0.7 for a metal's p."}, "notes": ["Our DFT code projects the states on free atoms' orbitals, made orthogonal by Löwdin's method, and our own script averages over energy, so counts and shares are approximate.", "A shell's centre is the mean energy of the middle 80% of its filled states, over all its element's atoms, and its marks are the means around their 10% and 90% points. Its count includes its share of the bonds, so a formally empty shell has one too.", "Energies are from the Fermi level, and states are counted down to −12 eV. A shell may have gaps between its marks, so its centre is a mean and needn't be a level. Weight in a distant band can pull a mark far out, and the centre too.", "Densities of states are of both spins, and are converged to about 5%, except beside narrow peaks and in dips. Those at the Fermi level are averaged over about 0.1 eV, so beside a steep edge they take in its tail.", "The rest of the states lies in shells that aren't named, such as most elements' outer s, or in no orbital, as between the atoms. Most metals' empty p shells aren't projected on, so their neighbours' counts and shares take in part of that weight.", "These states are calculated without spin–orbit coupling, which would split Au 5d.", "The remaining notes are on the crystal's structure and ground state.", "r²SCAN can give a metal moments that are too large, or that the real one lacks, and can choose the wrong order."], "structure": {"cell": {"a": 9.094, "b": 5.509, "c": 9.551}, "sites": [["Ni", "2a", 0, 0, 0], ["Pd", "2b", 0.5, 0, 0.1729], ["Pd", "2b", 0.5, 0, 0.6732], ["Pd", "4c", 0.2467, 0, 0.8406], ["Pd", "4c", 0.2522, 0, 0.3389], ["Pd", "4d", 0, 0.2499, 0.2554], ["Pd", "4e", 0.5, 0.2492, 0.9234], ["Pd", "8f", 0.2481, 0.247, 0.0892], ["Au", "2a", 0, 0, 0.5047]], "relaxed_in": "r²SCAN", "starting_structure": "a calculated one from the Alexandria database"}, "values": {"filled_shells": {"Ni 3d": {"electrons_per_atom": 8.6, "centre_eV": -2.44, "lower_mark_eV": -4.3, "upper_mark_eV": -0.8}, "Pd 4d": {"electrons_per_atom": 9.3, "centre_eV": -2.55, "lower_mark_eV": -4.7, "upper_mark_eV": -0.5}, "Au 5d": {"electrons_per_atom": 9.7, "centre_eV": -4.3, "lower_mark_eV": -5.5, "upper_mark_eV": -1.4}}, "states_at_the_fermi_level_per_eV_per_atom": 1.08, "mean_states_per_eV_per_atom_in_ranges_from_the_fermi_level": {"−1.5 to 0 eV": 1.75, "−0.3 to 0 eV": 1.43, "0 to 0.3 eV": 1.07, "0 to 1.5 eV": 0.47}, "shares_at_the_fermi_level_percent": {"Pd 4d": 85, "Ni 3d": 6, "Au 5d": 2, "the rest": 7}, "states_at_the_fermi_level_per_eV_per_atom_of_its_element": {"Ni 3d": 0.99, "Pd 4d": 1.05, "Au 5d": 0.3}}, "ground_state": {"method": "r²SCAN", "program": "our DFT code", "energy_above_hull_meV_per_atom": 29, "magnetic_order": "ferromagnetic"}, "notes_on_the_results": {"notes": ["Within 1.5 eV of the Fermi level the density of states, per eV and atom and averaged over about 0.1 eV, is highest (2.01) at −0.40 eV. Within 1.5 eV of the Fermi level it is lowest (0.24) at +0.95 eV."]}, "run_times": {"this_property": ["Our DFT code, r²SCAN single point with density of states (16 atoms, 256 k-points, 1,568-point k-mesh for the density of states, spin-polarised): 8.1 min on 16 vCPUs (Intel Xeon)."]}}